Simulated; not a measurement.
{"formula": "Mg3In2Sn2", "space_group": "C2/m", "property": "relaxed structure and formation energy", "method": {"name": "r²SCAN", "program": "dft", "known_error": "On alloys and other crystals with few anions or none in our tests, it missed measured formation enthalpies by 0.05 eV per atom and volumes by 1.5% on average. Its competing phases and elements may have used any of our builds. Put on one zero, their energies agreed within 0.13 meV per atom in nine of ten, but about one magnetic run in fifty ended in another state."}, "notes": ["The values with spin–orbit coupling rest on a further run, with no atom moved. All the others leave it out.", "The hull is built from a list of measured and predicted phases of these elements, in the same method. Most of those were relaxed by a learned potential and then loosely by DFT, which in a few left the potential's cell as it was.", "The states at the Fermi level are averaged over about 0.1 eV.", "A label such as Mg1 counts that element's sites, in the structure's order.", "The formation energy is relative to hcp Mg, tetragonal In and grey Sn.", "Our list of phases has no other structure of this formula, so none was compared.", "r²SCAN puts grey tin, the reference for Sn, about 0.1 eV per atom too far below white tin, the metal (against the real difference in Mehl et al., arXiv:2010.07168). So a metal's formation energy can be about 0.1 eV too high for each Sn atom, as our fit to measured intermetallics also finds, with a wide scatter. That changes its energy above the hull only where elemental Sn is a competing phase."], "values": {"formation_energy_eV_per_atom": -0.08, "energy_above_hull_meV_per_atom": 87, "cohesive_energy_eV_per_atom": 2.43, "band_gap_eV": 0.0, "states_at_fermi_level_per_eV_per_atom": 0.31, "unenhanced_sommerfeld_coefficient_mJ_per_K2_per_mol_of_atoms": 0.74, "density_g_per_cm3": 5.01, "volume_Å3_per_atom": 25.57, "magnetic_order": "none", "formation_energy_with_spin_orbit_eV_per_atom": -0.083, "band_gap_with_spin_orbit_eV": 0.0, "states_at_fermi_level_with_spin_orbit_per_eV_per_atom": 0.32, "dimensions_of_bonding": 3, "is_polar": false, "nearest_neighbours_Å": {"Mg–Sn": 2.95, "Mg–In": 2.98}, "neighbours": {"Mg1": "4 In (2 at 2.98 and 2 at 3.10 Å) and 4 Sn at 3.09 Å", "Mg2": "4 Sn (1 at 2.95, 2 at 3.06 and 1 at 3.16 Å), 3 In (2 at 3.13 and 1 at 3.14 Å) and 4 Mg (2 at 3.47 and 2 at 3.50 Å)", "In": "5 Mg at 2.98 to 3.14 Å, 2 Sn at 2.99 Å and 1 In at 3.04 Å", "Sn": "6 Mg at 2.95 to 3.16 Å and 2 In at 2.99 Å"}, "lowest_mixture_of_other_formulas": [{"formula": "Mg2Sn", "space_group": "Fm-3m", "share_of_atoms": 0.643, "formation_energy_eV_per_atom": -0.26, "structure_is_from": "the Materials Project"}, {"formula": "In", "share_of_atoms": 0.286}, {"formula": "Sn", "share_of_atoms": 0.071}], "energy_above_that_mixture_meV_per_atom": 87}, "structure": {"cell": {"a": 15.374, "b": 4.456, "c": 5.258, "beta": 96.32}, "sites": [["Mg", "2a", 0, 0, 0], ["Mg", "4i", 0.2674, 0, 0.2572], ["In", "4i", 0.0993, 0, 0.5451], ["Sn", "4i", 0.3692, 0, 0.814]], "relaxed_in": "r²SCAN", "before_relaxation": {"source": "a calculated one from the Alexandria database", "space_group": "C2/m", "cell": {"a": 15.445, "b": 4.846, "c": 5.003, "beta": 106.87}, "sites": [["Mg", "2a", 0, 0, 0], ["Mg", "4i", 0.2501, 0, 0.2344], ["In", "4i", 0.1147, 0, 0.6095], ["Sn", "4i", 0.3772, 0, 0.8537]]}}, "notes_on_the_results": {"notes": ["DFT reaches this structure both by itself and after a learned potential has taken the relaxation's first steps. No distortion of lower symmetry was looked for, except any that an order of spins or orbitals brings, so the crystal may be unstable against one.", "No moments survive from a start with parallel spins."]}, "run_times": {"relaxation_and_ground_state": ["The learned potential PET-MAD, first guess at the structure, which DFT may not use (7 atoms): 19 s on 4 vCPUs (AMD EPYC).", "r²SCAN single point, 4 runs (7 atoms): from 10 s (60 k-points, spin-polarised) to 14 s (192 k-points, spin-polarised, light settings) on 4 vCPUs (AMD EPYC), summing to 50 s.", "r²SCAN single point (7 atoms, 576 k-points): 7 s on 16 vCPUs (AMD EPYC).", "r²SCAN relaxation, 3 runs (7 atoms): from 10 s (240 k-points, 4 steps) to 20 s (243 k-points, 11 steps) on 16 vCPUs (AMD EPYC), summing to 46 s.", "r²SCAN relaxation (7 atoms, 96 k-points, 8 steps): 19 s on 4 vCPUs (AMD EPYC).", "r²SCAN single point with band energies (7 atoms, 240 k-points, bands at 378 k-points): 13 s on 16 vCPUs (AMD EPYC).", "r²SCAN single point with density of states (7 atoms, 120 k-points, 960-point k-mesh for the density of states): 10 s on 16 vCPUs (AMD EPYC).", "r²SCAN+SOC single point with density of states (7 atoms, 120 k-points, 960-point k-mesh for the density of states): 26 s on 16 vCPUs (AMD EPYC).", "Together these used 33 vCPU-minutes."]}}